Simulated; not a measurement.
{"formula": "CaGa2", "space_group": "Imma", "property": "optical response and colour of a metal", "method": {"name": "r²SCAN", "program": "dft", "known_error": "In our tests on 21 metals, its reflectance near 633 nm missed the measured one by 4 percentage points in the median, but by 19 to 28 in copper, TiN and AuAl₂, and in an earlier test by 38 in VN."}, "notes": ["The spectrum is that of independent particles, without local fields or spin–orbit coupling. The free electrons' damping isn't calculated, but taken as 0.1 eV. The transitions between bands are smeared by 0.1 eV, and their lifetimes, which would smooth peaks and dips, are left out.", "A reflectance is a flat surface's at normal incidence, and the colour is that of its mirror reflection in daylight. They and ε are means over polarisations. The film is free-standing and has that mean ε, and the sunlight is AM1.5G. The sphere is far smaller than the wavelength, and a value for a range is a mean over photon energy. The dip is the lowest clear local minimum from 390 to 750 nm, and its place is only rough.", "The lowest plasmon is taken as the first energy at which ε₁ rises through zero with an ε₂ under 2, or under 5 if that zero is sharp. The strongest peak of energy loss can lie far higher. Over 8 eV ε₁ often grazes zero, so the plasmon can be many eV wide, and another zero could have counted. Its energy hasn't been tested against measurement."], "caution": "The crystal's structure or ground state is in some doubt; see the notes after the results.", "values": {"unscreened_plasma_energy_of_free_electrons_eV": 3.34, "least_unscreened_plasma_energy_over_polarisations_eV": 2.75, "polarisation_of_plasmon_and_onset": "along a", "lowest_plasmon_eV": 13.3, "interband_onset_eV": null, "reflectance_percent": {"450 nm": 63, "550 nm": 57, "633 nm": 54, "650 nm": 53}, "permittivity_at_633_nm": {"ε1": 11, "ε2": 26}, "dip_in_reflectance": {"wavelength_nm": 670, "reflectance_percent": 53}, "interband_ε2": {"0.5 eV": 24, "0.75 eV": 27, "1 eV": 31, "1.25 eV": 26, "1.5 eV": 27, "2 eV": 27, "3 eV": 19, "5 eV": 4.7}, "colour_CIELAB": {"L*": 80, "a*": -1, "b*": -5, "C*": 5}, "sunlight_absorbed_by_an_opaque_piece_percent": 43, "daylight_through_a_10_nm_film_percent": 14, "width_of_hyperbolic_range_eV": 0.0, "absorption_of_a_small_sphere_in_water_um2_per_um3": {"400 to 700 nm": 9.7, "700 to 1350 nm": 4.1}, "mean_interband_ε2_from_800_to_2500_nm": 27}, "structure": {"cell": {"a": 4.51, "b": 7.348, "c": 7.588}, "sites": [["Ca", "4e", 0, 0.25, 0.0431], ["Ga", "8h", 0, 0.0615, 0.661]], "relaxed_in": "r²SCAN", "starting_structure": "a calculated one from the Alexandria database"}, "ground_state": {"method": "r²SCAN", "program": "dft", "energy_above_hull_meV_per_atom": 22, "magnetic_order": "none"}, "notes_on_the_results": {"notes": ["The free electrons' plasma energy is 3.34 eV (3.9 along a, 2.8 along b and 3.3 along c). The plasmon is given for light polarised along a, where the crystal conducts best. That polarisation's ε₁ first rises through zero at 0.71 eV, but with an ε₂ of 34 that is too damped to count as a plasmon. The lowest zero that is sharp, or has little loss, is the plasmon at 13.30 eV.", "Up to 8 eV, the mean ε₂ of the transitions between bands has local peaks of 31 at 1.0 eV and 32 at 2.4 eV. For light polarised along a, the ε₂ of the transitions between bands is already over 1 at 0.3 eV, the lowest energy that is looked at, so no onset is given. A clear window, in which it stays under 1 just above the plasmon, is looked for only where the plasmon lies under 5 eV.", "At 633 nm, depending on the polarisation, it reflects 52% along a, 55% along b and 54% along c, a contrast of 3 points.", "The absorption of a small sphere of it in water has no strong, clear peak between 0.5 and 5 eV, but rises to 109 μm² per μm³ by 5 eV. The sphere's plasmon needs ε₁ near −3.5 and a small ε₂.", "From 0.46 eV to 0.70 eV, ε₁ is negative for one polarisation and positive for another, and that is the widest of several such stretches. But to count as hyperbolic it has to be larger in size than ε₂ in both, and no such range is 0.05 eV wide. Within that stretch it comes nearest at 0.51 eV, where ε is −18 + 46i along a, 7.6 + 17i along b and 3.4 + 33i along c.", "The remaining notes are on the crystal's structure and ground state.", "The crystal lies 22 meV per atom above another structure of this formula, one from the Materials Project in space group P6_3/mmc."]}, "run_times": {"this_property": ["r²SCAN single point with independent-particle optics (6 atoms, 500 k-points, 250-point k-mesh for the optics, 84 bands, k·p interpolation between the k-points): 80 s on 4 vCPUs (Intel Xeon)."]}}